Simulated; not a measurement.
{"formula": "Pd2CuZn6", "space_group": "P6/mmm", "property": "plasma frequency and Fermi velocity", "method": {"name": "r²SCAN", "program": "The DFT code and BoltzTraP2 26.3.1", "known_error": "In our tests on 28 metals, its plasma frequencies missed the measured ones by 13% in the median and were mostly too high, most of all in the magnets Fe and FeSn, at 1.7 and 2.6 times the measured."}, "notes": ["BoltzTraP2 interpolated the bands from 378 irreducible k-points. The sums over the Fermi surface are at 300 K, without spin–orbit coupling. The plasma frequency is Drude's, unscreened. All electrons are taken to have one mean free path λ, which isn't calculated. Correlations that make electrons heavier are left out."], "structure": {"cell": {"a": 7.272, "c": 2.695}, "sites": [["Pd", "2c", "1/3", "2/3", 0], ["Cu", "1a", 0, 0, 0], ["Zn", "6k", 0.3324, 0, 0.5]], "relaxed_in": "r²SCAN", "starting_structure": "a calculated one from the Alexandria database"}, "values": {"plasma_frequency_eV": 6.95, "rms_fermi_velocity_1e5_m_per_s": 8.76, "resistivity_times_mean_free_path_1e-16_ohm_m2": 10.7, "lowest_plasma_frequency_eV": 5.91, "highest_plasma_frequency_eV": 7.42, "resistivity_times_mean_free_path_along_best_axis_1e-16_ohm_m2": 10.3, "resistivity_times_mean_free_path_along_worst_axis_1e-16_ohm_m2": 11.7}, "ground_state": {"method": "r²SCAN", "program": "dft", "energy_above_hull_meV_per_atom": 94, "magnetic_order": "none"}, "notes_on_the_results": {"notes": ["The plasma frequency is 7.42 eV in the ab plane and 5.91 along c, with a root mean square of 6.95. On their own k-mesh, these sums have 0.33 states per eV and atom at the Fermi level.", "The resistivity times λ is 10.3 × 10⁻¹⁶ Ω m² in the ab plane and 11.7 along c, with a harmonic mean of 10.7."]}, "run_times": {"this_property": ["r²SCAN single point with band energies, 2 runs (9 atoms, 540 k-points): 13 s (bands at 72 k-points) and 19 s (bands at 156 k-points) on 4 vCPUs (AMD EPYC).", "r²SCAN single point with band energies, 3 runs (9 atoms, 540 k-points): from 8 s (bands at 378 k-points) to 12 s (bands at 320 k-points) on 16 vCPUs (AMD EPYC), summing to 32 s.", "BoltzTraP2, band interpolation and Boltzmann transport, 3 runs (9 atoms, 6 bands): from 12 s (72 irreducible k-points) to 14 s (378 irreducible k-points) on 4 vCPUs (Intel Xeon), summing to 40 s.", "Together these used 13 vCPU-minutes."]}}